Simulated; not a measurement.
{"formula": "Cu6NbVSe8", "space_group": "P-42m", "property": "relaxed structure and formation energy", "method": {"name": "r²SCAN", "program": "dft", "known_error": "On compounds other than oxides and halides in our tests, it missed measured formation enthalpies by 0.06 eV per atom and volumes by 1.6% on average. Its competing phases and elements may have used one too. Put on one zero, their energies agreed within 0.13 meV per atom in nine of ten, but about one magnetic run in fifty ended in another state."}, "notes": ["A learned potential took the relaxation's first steps, and DFT finished it. No distortion of lower symmetry was looked for, except any that an order of spins or orbitals brings, so the crystal may be unstable against one.", "The hull is built from a list of measured and predicted phases of these elements, in the same method. Most of those were relaxed by a learned potential and then loosely by DFT, which in a few left the potential's cell as it was.", "In our tests the cohesive energies of 22 transition metals missed by 0.4 eV per atom on average, and a compound carries its elements' errors in proportion.", "A label such as Cu1 counts that element's sites, in the structure's order.", "The formation energy is relative to fcc Cu, bcc Nb, bcc V and trigonal Se.", "Our list of phases has no other structure of this formula, so none was compared.", "The relaxed crystal is itself among the listed phases, one from the Materials Project.", "r²SCAN puts Cu's and Ag's filled d levels too high, so such a compound's gap is typically 0.6 to 1.1 eV too narrow, and can close."], "caution": "Some of these results are doubtful; see the notes after them.", "values": {"formation_energy_eV_per_atom": -0.592, "energy_above_hull_meV_per_atom": 0, "cohesive_energy_eV_per_atom": 4.01, "band_gap_eV": 1.06, "density_g_per_cm3": 5.41, "volume_Å3_per_atom": 22.21, "magnetic_order": "none", "dimensions_of_bonding": 3, "is_polar": false, "nearest_neighbours_Å": {"V–Se": 2.35, "Cu–Se": 2.4, "Nb–Se": 2.45}, "neighbours": {"Cu1": "4 Se at 2.44 Å and 2 Nb at 2.81 Å [CuSe₄ tetrahedron]", "Cu2": "4 Se at 2.40 Å and 2 V at 2.81 Å [CuSe₄ tetrahedron, angles 106 to 112°]", "Cu3": "4 Se (2 at 2.40 and 2 at 2.45 Å), 1 V at 2.78 Å and 1 Nb at 2.84 Å [CuSe₄ tetrahedron]", "Nb": "4 Se at 2.45 Å and 6 Cu (4 at 2.81 and 2 at 2.84 Å) [NbSe₄ tetrahedron]", "V": "4 Se at 2.35 Å and 6 Cu (2 at 2.78 and 4 at 2.81 Å) [VSe₄ tetrahedron]", "Se1": "1 V at 2.35 Å and 3 Cu at 2.40 Å", "Se2": "3 Cu (2 at 2.44 and 1 at 2.45 Å) and 1 Nb at 2.45 Å"}, "shortest_distances_of_other_pairs_Å": {"Cu–Cu": 3.96}, "lowest_mixture_of_other_formulas": [{"formula": "Cu3NbSe4", "space_group": "P-43m", "share_of_atoms": 0.5, "formation_energy_eV_per_atom": -0.609, "structure_is_from": "the Materials Project"}, {"formula": "Cu3VSe4", "space_group": "P-43m", "share_of_atoms": 0.5, "formation_energy_eV_per_atom": -0.576, "structure_is_from": "the Materials Project"}], "energy_above_that_mixture_meV_per_atom": 0}, "structure": {"cell": {"a": 5.624, "c": 11.238}, "sites": [["Cu", "2e", 0.5, 0, 0], ["Cu", "2f", 0.5, 0, 0.5], ["Cu", "2g", 0, 0, 0.2523], ["Nb", "1a", 0, 0, 0], ["V", "1c", 0, 0, 0.5], ["Se", "4n", 0.2414, 0.2414, 0.38], ["Se", "4n", 0.2509, 0.2509, 0.8738]], "relaxed_in": "r²SCAN", "before_relaxation": {"source": "a calculated one from the Materials Project", "space_group": "P-42m", "cell": {"a": 5.65, "c": 11.293}, "sites": [["Cu", "2e", 0.5, 0, 0], ["Cu", "2f", 0.5, 0, 0.5], ["Cu", "2g", 0, 0, 0.2518], ["Nb", "1a", 0, 0, 0], ["V", "1c", 0, 0, 0.5], ["Se", "4n", 0.2417, 0.2417, 0.3795], ["Se", "4n", 0.2518, 0.2518, 0.8738]]}}, "notes_on_the_results": {"notes": ["Through its 4 Se, Cu1 shares edges with 2 Nb, and corners with 8 Cu (Cu–Se–Cu 109 to 110°). Through its 4 Se, Cu2 shares edges with 2 V, and corners with 8 Cu (Cu–Se–Cu 111 to 112°). Through its 4 Se, Cu3 shares edges with 1 Nb and 1 V, and corners with 8 Cu (Cu–Se–Cu 110 to 111°). Through its 4 Se, Nb shares edges with 6 Cu. Through its 4 Se, V shares edges with 6 Cu.", "No moments survive from a start with parallel spins.", "Whether the band gap is direct is left open, since the calculated cell is nearly 8 copies of a smaller one, whose bands it folds together."]}, "run_times": {"relaxation_and_ground_state": ["r²SCAN single point, 2 runs (16 atoms): 37 s (128 k-points) and 38 s (32 k-points, spin-polarised) on 4 vCPUs (AMD EPYC).", "r²SCAN relaxation (16 atoms, 32 k-points, 5 steps): 30 s on 4 vCPUs (AMD EPYC).", "r²SCAN single point with band energies, 2 runs (16 atoms, 32 k-points): 37 s (bands at 22 k-points) and 38 s (bands at 26 k-points) on 4 vCPUs (AMD EPYC).", "Together these used 12 vCPU-minutes."]}}